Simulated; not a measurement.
{"fragment": "SiF3", "formula": "SiF3", "face": "Rh(100)", "about": "Part of a network of reactions for the thermal atomic layer deposition of Rh on itself. The slab was cut from the crystal at rev-vdW-DF2's lattice (a = 3.811 Å), and is 7.6 Å thick, with its lowest 60% of atoms held. In rev-vdW-DF2 its surface energy is 14% above that of the lowest face that was tried, (111). In rev-vdW-DF2's tests of this slab with Cl, CO and an adatom, a finer k-mesh than the energies' moved an energy of adsorption by up to 0.01 eV (0.6%), a wider cell (where the site was the same) by 0.007 eV (0.4%), and more held layers by 0.02 eV (1.1%), where the percentages are of those energies' mean size.", "method": "Plane-wave PAW DFT. rev-vdW-DF2 made the structures and vibrations, from starts that learned potentials proposed, and r²SCAN+rVV10, optB88-vdW and RPBE are single points on those structures. optB88-vdW is close kin to rev-vdW-DF2, so their agreement shows little, and RPBE has no dispersion, so it binds large fragments too weakly. A star marks what is adsorbed. Each fragment is alone in its cell on a clean face, where a film that grows is crowded and rough. Energies are electronic, with no zero-point energy unless they say so. The slab is Rh80, with its lowest 48 atoms held, in a cell of 1.16 nm² by 25 Å, with a dipole correction. Its k-mesh is 2×2 shifted for structures and 3×3 for energies, which are extrapolated from a Gaussian smearing of 0.2 eV. Each energy had a search for lower electronic states. rev-vdW-DF2's also tested for a magnet, and the other methods have spin only where it found one. Free molecules and solids were relaxed in rev-vdW-DF2 too, in cells and meshes of their own, and each method has one cutoff for them and the slab. Atoms count as bonded within 1.22 times the sum of their covalent radii plus 0.1 Å, and hollows of different stacking aren't told apart. Wavenumbers are with the slab held still, so by the reduced mass the stretch of a bond to one of its atoms is too low, by up to about half where that atom is much the lighter.", "search": "The learned potential PET-MAD relaxed 112 starts, which were made by docking it at random sites. It then tried 64 changes to the lowest. Another learned potential relaxed 144 more starts. DFT relaxed 5 of the proposed structures.", "known_errors": ["Against 9 binding energies of H, O and small molecules on Ru, Rh and Ir, derived from measurements, the mean absolute error was 0.33 eV (29% of the mean size) in rev-vdW-DF2, 0.49 (43%) in r²SCAN+rVV10, 0.33 (29%) in optB88-vdW and 0.29 (25%) in RPBE. In rev-vdW-DF2, all of them were too strong. RPBE's error is mostly that of NH₃ and two alkanes, which it binds too weakly or not at all. In rev-vdW-DF2, 7 differences between them of over 0.2 eV (0.61 on average) were 25% off, and 100% had the right sign. So rev-vdW-DF2 missed our pass mark (0.2 eV and 25%, with differences under 50% off and 85% right in sign). Trends between faces are barely tested. No measured case had a halogen, a precursor or a large ligand, or was on Mo or a compound.", "A random 75 early fragments were searched again, about three times as hard and from another seed. In rev-vdW-DF2 that found a state over 0.1 eV lower (3% of a mean formation energy) in 6 of them, by at most 0.8 eV. The larger ones among them had had about 50 to 65 starts on PET-MAD, where later ones have 112."], "first_starts_that_became_something_else_on_PET-MAD": {"SiF2* + F*": 1}, "formation_energy_eV": {"reaction": "3 HF(g) + SiH4(g) → SiF3* + 3.5 H2(g)", "rev-vdW-DF2": -4.99, "r²SCAN+rVV10": -5.48, "optB88-vdW": -5.18, "RPBE": -4.09, "range": "1.39 eV, 28% of their mean size (0.49 eV without RPBE)", "signs": "agree"}, "in_rev-vdW-DF2": {"bonded": "Si to 1 Rh", "bonds_to_the_slab_Å": {"Si2–Rh(s)": [2.3]}, "own_bonds_Å": {"F1–Si2": 1.6, "Si2–F3": 1.62, "Si2–F4": 1.62}, "bader_charge_e": 0.11, "bader_charges_e": {"F1": -0.85, "Si2": 2.67, "F3": -0.86, "F4": -0.86}, "work_function_eV": {"clean": 5.37, "with_it": 5.94}, "d_band_centre_of_the_bonded_atoms_when_clean_eV": -1.69, "largest_move_of_a_slab_atom_Å": 0.02, "wavenumbers_cm-1": "19 25 27 130 134 177 288 293 426 754 825 859", "structure_Å": "F1 0.00 0.00 3.18; Si2 -0.92 0.95 2.27; F3 -0.61 2.44 2.80; F4 -2.42 0.67 2.78; Rh(s) -0.59 0.64 0.01"}, "run_times": ["a search for a fragment's poses with the learned potential PET-MAD (84 atoms): 437 s on 16 vCPUs (AMD EPYC).", "relaxations with a learned potential, and not DFT (84 atoms): 14 s on one shared H100.", "rev-vdW-DF2 relaxation of a slab, 6 runs (80 to 84 atoms): 67 to 396 s each on 16 vCPUs (Intel Xeon).", "rev-vdW-DF2 single point on a slab, with a search for lower electronic states, 3 runs (80 to 84 atoms): 36 to 509 s each on 16 vCPUs (AMD EPYC).", "r²SCAN+rVV10 single point on a slab, with a search for lower electronic states, 2 runs (80 to 84 atoms): 157 to 162 s each on 16 vCPUs (AMD EPYC).", "optB88-vdW single point on a slab, with a search for lower electronic states, 2 runs (80 to 84 atoms): 129 to 141 s each on 16 vCPUs (Intel Xeon).", "RPBE single point on a slab, with a search for lower electronic states, 2 runs (80 to 84 atoms): 124 to 153 s each on 16 vCPUs (Intel Xeon).", "rev-vdW-DF2 force constants of an adsorbate by finite differences in the DFT code (84 atoms): 1,483 s on 16 vCPUs (Intel Xeon)."]}